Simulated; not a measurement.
{"formula": "Ag2MgGaF7", "space_group": "Imma", "property": "surface energy and band edges", "of": {"face": "(1 0 1)", "terminations": ["2 F, with 2 F at 0.54 Å and AgMgGa2 at 1.14 Å beneath it as cut", "2 F, with F at 0.44 Å beneath it as cut"]}, "method": {"name": "r²SCAN on a slab", "program": "dft"}, "notes": ["The cut breaks 11.2 Ag–F (2.36 to 2.61 Å), 3.7 Ga–F (1.88 Å) and 1.9 Mg–F (1.96 Å) bonds per nm², besides 7.4 Ag–F (2.88 Å) contacts, for the two new faces together.", "The slab's two sides differ, so its energy and stress are their means, and any pair of numbers is in the order of the terminations.", "The slab is bare and stoichiometric. A learned potential (PET-OMat) chose its cut.", "The remaining notes are on the crystal's structure and ground state.", "r²SCAN puts Cu's and Ag's filled d levels too high, so such a compound's gap is typically 1 to 2 eV too narrow, and can close."], "caution": "Some of these results are doubtful; see the notes after them.", "structure": {"cell": {"a": 7.255, "b": 10.188, "c": 7.671}, "sites": [["Ag", "4a", 0, 0, 0], ["Ag", "4c", 0.25, 0.25, 0.25], ["Mg", "4d", 0.25, 0.25, 0.75], ["Ga", "4b", 0, 0, 0.5], ["F", "4e", 0, 0.25, 0.8454], ["F", "8h", 0, 0.0919, 0.2831], ["F", "16j", 0.1882, 0.1141, 0.5744]], "relaxed_in": "r²SCAN", "starting_structure": "a calculated one from the Materials Cloud three-dimensional crystals database, as copied in the data set Massive Atomic Diversity", "slab": {"atoms": 66, "thickness_A": 15.8, "surface_cell": {"a": 7.34, "b": 7.34, "gamma": 88.0}}}, "values": {"mean_surface_energy_J_per_m2": null, "ionisation_energy_eV": null, "electron_affinity_eV": null}, "ground_state": {"method": "r²SCAN", "program": "dft", "energy_above_hull_meV_per_atom": 0, "magnetic_order": "none"}, "notes_on_the_results": {"notes": ["As cut, the slab has an electric field inside, from a polar cut or from charge that passes between its sides, and it wasn't relaxed. Another termination of this face needn't have one. Such a field tilts a slab's levels, and makes its energy depend on its thickness. So its figures are unreliable, and none is given as a value."], "on_the_method": {"known_error": "None applies, since it gives no value."}}, "run_times": {"this_property": ["The learned potential PET-OMat, first guess at the structure, which DFT may not use (22 atoms): 13 s on 4 vCPUs (AMD EPYC).", "The learned potential PET-OMat, screening and relaxations of candidate slabs, 4 runs (at most 128 atoms): from 2.4 min (1 face) to 13 min (13 faces) on 16 vCPUs (AMD EPYC), summing to 23 min.", "r²SCAN single point, 20 runs: from 11 s (44 atoms, 24 k-points) to 10 min (132 atoms, 40 k-points, cell with vacuum) on 16 vCPUs (AMD EPYC), summing to 47 min.", "r²SCAN single point, 2 runs (22 atoms): 15 s (45 k-points) and 34 s (90 k-points) on 4 vCPUs (AMD EPYC).", "r²SCAN relaxation in a fixed cell, 4 runs (cell with vacuum): from 75 s (88 atoms, 6 k-points, 8 steps) to 3.5 min (132 atoms, 6 k-points, 8 steps) on 16 vCPUs (AMD EPYC), summing to 8.8 min.", "r²SCAN single point with band energies, 2 runs (cell with vacuum): 3.8 min (132 atoms, 6 k-points, bands at 17 k-points) and 7.9 min (176 atoms, 9 k-points, bands at 15 k-points) on 16 vCPUs (AMD EPYC).", "r²SCAN single point with band energies, 2 runs (22 atoms, bands at 1 k-point): 11 s (3×3×3 k-mesh) and 13 s (45 k-points) on 4 vCPUs (AMD EPYC).", "HSE06 single point with band energies (22 atoms, 45 k-points, bands at 1 k-point): 37 s on 16 vCPUs (AMD EPYC).", "HSE06 single point, 2 runs (2 k-points, cell with vacuum): 2.1 min (88 atoms) and 2.2 min (110 atoms) on 16 vCPUs (AMD EPYC).", "Together these used 26 vCPU-hours.", "These runs were for 6 cuts of its faces together."]}}